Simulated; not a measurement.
{"subject": "A step of wet etching: the Si–Si bond of SiH(OH)–Si on an edge of a ten-atom cage cut from silicon and capped with H, as on a (100) face, attacked in water by peracetic acid, as an oxidant, with 3 further water molecules", "context": "The cluster is a free molecule that stands for one site of silicon, with no lattice to hold it. The etchant is met in mixtures of HF, H₂O₂ and acetic acid. Clusters and etchants are crossed systematically, so this needn't be a workable etch, and one step's rate isn't a film's etch rate.", "cluster_smiles": "O[SiH:1]1[SiH]2[SiH2][SiH]3[SiH2][SiH]([SiH2]2)[SiH2][SiH:2]1[SiH2]3", "etchant_smiles": "[OH:3][O:4]C(C)=O", "numbered_atoms": "1 is the centre, 2 leaves it, and 3 or an atom like it attacks, and parts from 4. Protons on N, O, S and halogens are free to move, so the names are of the starting forms.", "total_charge": 0, "method": {"search": "A learned potential (OrbMol-v2), with a correction for the solvent that we fitted to DFT, searched at random for the complexes, intermediates and saddles, with protons passing directly or by way of the other molecules. It kept only paths on which the named etchant breaks the named bond, though a water may bind the centre too, and which leave the cluster's other bonds whole. So an attack by another of the molecules, on another bond or on a capping group may be faster. Most of that search ran on a quicker network that we taught to copy the potential, which then refined the lowest. All structures are closed shells, so no path by way of radicals, or of the solid's own electrons and holes, was searched.", "structures_and_vibrations": "B3LYP-D4 in PySCF, in a C-PCM continuum of water with SMD's radii (but at least 2 Å for metals), then converged the lowest candidates, followed each saddle downhill to both its ends by relaxations in short steps, and gave the vibrations, by differences of its forces. Its basis is def2-SVP on H to F, and def2-TZVP on heavier atoms without the main groups' f functions, with diffuse functions on N, chalcogens and halogens. Every structure, vibration and energy here is from DFT or beyond. ", "energies": "Final energies are single points by PySCF, in the def2-TZVPD basis with density fitting, in SMD's continuum of water at 25 °C, with SMD18's radii for Br and I and at least 2 Å for each metal. Elements past Kr have def2's scalar-relativistic core potentials, and there is no other relativity, no spin–orbit coupling and no counterpoise correction. The second continuum is C-PCM, with 1.2 times the van der Waals radii (1.32 Å for H, and at least 2.4 Å for metals) and no surface tensions. The values in a vacuum are on the same structures. There most ions with two or more negative charges don't bind their last electrons, which only the basis holds in. CCSD(T) is a composite estimate of its basis limit in a vacuum, with ωB97M-V's solvation energy added: Hartree–Fock in quadruple zeta, MP2's correlation extrapolated from triple and quadruple zeta (both by PySCF), and Psi4's DLPNO-CCSD(T) less its local MP2 in triple zeta, with its normal cut-offs, but for a tight one on pairs and looser ones on triples. The bases are jun-cc-pV(n+d)Z for H, B to F and Al to Cl, cc-pwCVnZ for the d block, and aug-cc-pwCVnZ less its highest diffuse shell for the heavier p block, with core potentials from Cu on. The d block's outer cores and the heavier p block's d shells are correlated, and other cores are frozen. On 14 small reactions of ours, the local approximation was 0.014 eV (0.6% of their mean size) from canonical CCSD(T) on average, and at most 0.04 eV (3%), and bound every complex a little too weakly.", "charges_and_bond_orders": "Charges, Wiberg's bond orders (both in intrinsic atomic orbitals) and frontier levels are ωB97M-V's in SMD. Atoms are numbered by their lines in that point's own structure, and angles are in degrees.", "free_energies": "A free energy adds to each method's energy the zero-point and thermal terms of a rigid rotor and harmonic oscillator, with Grimme's free-rotor entropy for soft modes, at 1 mol/L. Each state is the lowest arrangement that was found for it, with no symmetry number or entropy of conformers, so values are for one bond. Changes of conformer and of hydrogen bonds, the moves of protons away from an intermediate's centre or within the reactants' and products' complexes, and a metal's uptake of water are all taken to be fast.", "barriers_and_rates": "The barrier is the largest rise in free energy along the path, from the separate reactants, their complex, or any intermediate that is reached before that rise's top. B3LYP-D4, with estimated thermal terms, judges which minima off the path are so reached. But where such a minimum seemed deep enough to raise the barrier, and its way in lay within about 30 kJ/mol of that top, ωB97M-V at 25 °C settles it for all methods. Every method's barrier is along the path that is lowest by ωB97M-V, which needn't be its own lowest. Rates are Eyring's, with no tunnelling or recrossing. The continuum is that of pure water at 25 °C at every temperature, which is a rough stand-in for a hot or concentrated bath, and its own entropy is counted in the energy. Bringing molecules together costs a gas's entropy here, so a barrier from the separate reactants probably grows too fast with temperature, by roughly 15 kJ/mol in 100 K, and these rates give no reliable activation energy."}, "known_errors": "These calculations missed their check against measurements, in every method. On 31 measured rates of molecules in water, ωB97M-V's barriers are 13 kJ/mol (17%) off on average, which is over a hundredfold in rate. It orders 49 of 53 clearly different pairs of molecules' rates rightly, but its differences are about as far off as the measured ones are large. Against 19 etch rates of Si, Ge and their compounds, each taken as one site's barrier, it's 27 kJ/mol (30%) off, and orders only 16 of 21 clear pairs rightly, so it doesn't predict selectivities. Its 22 activation energies are 30 kJ/mol (51%) too low on average. No molecule tested an oxidation, fluoride's attack on Si, or any bond of Si or Ge but Si–O, and nothing tested HfO₂, ZrO₂, a low-k film or any III–V compound but AlN. For Si–Si and Si–H bonds, ωB97M-V's barriers are 4 kJ/mol (5%) off on average against five etch rates of silicon, in baths with no oxidant. In our oxidations by peroxides, ωB97M-V is on average 14 kJ/mol (about 12% of the barrier) above CCSD(T) at 100 highest saddles whose O–O is over 1.7 Å, by up to 49, but on average level with it at 292 shorter ones. So a barrier with a long O–O is probably too high, and its choice between two mechanisms with unlike O–O lengths is unreliable. The products' complex is the lowest oxidised form that was found, which may lie further steps beyond the last saddle. In our own tests, three new searches in place of the one, with an earlier and less thorough way of following them up, moved 102 barriers by 4 kJ/mol (6%) on average, 13 of them by over 10, and by at most 26. Converging and vibrating the structures again in a triple-zeta basis on every atom moved 21 smaller cases' barriers by 1.2 kJ/mol (1.4%) on average, and by at most 4. The forces leave out the grid's response. Adding it, on a finer grid, moved 34 structures' free energies by 0.3 kJ/mol on average (0.4% of a typical barrier), and by at most 3.", "separate_reactants": {"about": "The zero of every level is the cluster alone at 1 mol/L, and the etchant together with its waters at 1 mol/L, each in the continuum.", "cluster": {"centre": "Si2", "centre's_charge": 0.74, "centre's_neighbours": [{"atoms": "Si2–Si10", "group": "SiH(Si)(Si), which leaves", "length_ang": 2.351, "bond_order": 0.94, "charge": -0.02}, {"atoms": "Si2–O1", "group": "OH", "length_ang": 1.675, "bond_order": 0.75, "charge": -0.9, "hydrogen_bonds_accepted": 0, "angle_from_the_leaving_atom": 111}, {"atoms": "Si2–Si3", "group": "SiH(Si)(Si)", "length_ang": 2.344, "bond_order": 0.97, "charge": 0.01, "angle_from_the_leaving_atom": 110}, {"atoms": "Si2–H13", "group": "H", "length_ang": 1.492, "bond_order": 0.9, "charge": -0.15, "angle_from_the_leaving_atom": 109}], "highest_filled_eV": -9.195, "lowest_empty_eV": 0.374}, "etchant_with_its_waters": {"molecules": "C₂H₄O₃ + 3 H₂O", "highest_filled_eV": -11.032}}, "mechanism": "oxidation in several steps", "lowest_path_found": [{"point": "the reactants' complex", "molecules": "Si₁₀H₁₆O + C₂H₄O₃ + 3 H₂O", "free_energy_at_25_C_kJ_per_mol": {"ωB97M-V": 15.3, "PBE0-D3(BJ)": 10.4, "r²SCAN-D4": 13.7, "LC-ωPBE-D3(BJ)": 12.7, "ωB97M-V in C-PCM": 25.9}, "energy_without_thermal_terms_by_ωB97M-V_kJ_per_mol": -45.7, "centre": "Si2", "centre's_charge": 0.74, "centre's_neighbours": [{"atoms": "Si2–Si10", "group": "SiH(Si)(Si), which leaves", "length_ang": 2.351, "bond_order": 0.95, "charge": -0.01}, {"atoms": "Si2–O1", "group": "OH", "length_ang": 1.663, "bond_order": 0.76, "charge": -0.89, "hydrogen_bonds_accepted": 1, "angle_from_the_leaving_atom": 109}, {"atoms": "Si2–Si3", "group": "SiH(Si)(Si)", "length_ang": 2.352, "bond_order": 0.95, "charge": -0.01, "angle_from_the_leaving_atom": 109}, {"atoms": "Si2–H21", "group": "H", "length_ang": 1.492, "bond_order": 0.91, "charge": -0.15, "angle_from_the_leaving_atom": 109}]}, {"point": "saddle 1", "what": "Between the two ends of its descents, Si2–O12 forms, H40 moves from O17 to O1, H41 moves from O19 to O17 and H44 moves from O12 to O19.", "unstable_mode_per_cm": "471i", "that_mode_mostly_changes": ["O17–H41", "O19–H41"], "free_energy_at_25_C_kJ_per_mol": {"ωB97M-V": 73.3, "PBE0-D3(BJ)": 73.7, "r²SCAN-D4": 59.8, "LC-ωPBE-D3(BJ)": 77.9, "ωB97M-V in C-PCM": 89.1}, "energy_without_thermal_terms_by_ωB97M-V_kJ_per_mol": 17.6, "centre": "Si2", "centre's_charge": 0.82, "centre's_neighbours": [{"atoms": "Si2–Si10", "group": "SiH(Si)(Si), which leaves", "length_ang": 2.358, "bond_order": 0.91, "charge": -0.01}, {"atoms": "Si2–O1", "group": "OH", "length_ang": 1.71, "bond_order": 0.67, "charge": -0.86, "hydrogen_bonds_accepted": 1, "angle_from_the_leaving_atom": 121}, {"atoms": "Si2–Si3", "group": "SiH(Si)(Si)", "length_ang": 2.376, "bond_order": 0.88, "charge": -0.02, "angle_from_the_leaving_atom": 110}, {"atoms": "Si2–O12", "group": "O(O)", "length_ang": 1.951, "bond_order": 0.36, "charge": -0.51, "hydrogen_bonds_accepted": 1, "angle_from_the_leaving_atom": 92}, {"atoms": "Si2–H21", "group": "H", "length_ang": 1.543, "bond_order": 0.77, "charge": -0.27, "angle_from_the_leaving_atom": 95}], "other_changing_bonds": [{"atoms": "O1–H40", "length_ang": 1.567, "bond_order": 0.17}, {"atoms": "O12–H44", "length_ang": 1.587, "bond_order": 0.16}, {"atoms": "O17–H40", "length_ang": 1.02, "bond_order": 0.67}, {"atoms": "O17–H41", "length_ang": 1.25, "bond_order": 0.38}, {"atoms": "O19–H41", "length_ang": 1.172, "bond_order": 0.45}, {"atoms": "O19–H44", "length_ang": 1.02, "bond_order": 0.67}]}, {"point": "intermediate 1", "what": "an adduct", "molecules": "Si₁₀C₂H₂₀O₄ + 3 H₂O", "free_energy_at_25_C_kJ_per_mol": {"ωB97M-V": 34.2, "PBE0-D3(BJ)": 46.0, "r²SCAN-D4": 40.8, "LC-ωPBE-D3(BJ)": 39.3, "ωB97M-V in C-PCM": 38.1}, "energy_without_thermal_terms_by_ωB97M-V_kJ_per_mol": -26.4, "centre": "Si2", "centre's_charge": 0.64, "centre's_neighbours": [{"atoms": "Si2–Si10", "group": "SiH(Si)(Si), which leaves", "length_ang": 2.353, "bond_order": 0.95, "charge": 0.03}, {"atoms": "Si2–O1", "group": "OH₂", "length_ang": 2.387, "bond_order": 0.18, "charge": -0.75, "hydrogen_bonds_accepted": 0, "angle_from_the_leaving_atom": 85}, {"atoms": "Si2–Si3", "group": "SiH(Si)(Si)", "length_ang": 2.345, "bond_order": 0.96, "charge": 0.03, "angle_from_the_leaving_atom": 113}, {"atoms": "Si2–O12", "group": "O(O)", "length_ang": 1.787, "bond_order": 0.54, "charge": -0.51, "hydrogen_bonds_accepted": 1, "angle_from_the_leaving_atom": 91}, {"atoms": "Si2–H21", "group": "H", "length_ang": 1.476, "bond_order": 0.93, "charge": -0.12, "angle_from_the_leaving_atom": 123}]}, {"point": "saddle 2", "what": "Between the two ends of its descents, Si2–O13 forms, Si10–O12 forms, Si2–Si10 breaks and O12–O13 breaks.", "unstable_mode_per_cm": "478i", "that_mode_mostly_changes": ["O12–O13", "Si10–O12"], "free_energy_at_25_C_kJ_per_mol": {"ωB97M-V": 78.5, "PBE0-D3(BJ)": 73.4, "r²SCAN-D4": 44.1, "LC-ωPBE-D3(BJ)": 99.5, "ωB97M-V in C-PCM": 83.1}, "energy_without_thermal_terms_by_ωB97M-V_kJ_per_mol": 19.6, "centre": "Si2", "centre's_charge": 0.81, "centre's_neighbours": [{"atoms": "Si2–Si10", "group": "SiH(O)(Si)(Si), which leaves", "length_ang": 2.452, "bond_order": 0.71, "charge": 0.07}, {"atoms": "Si2–O1", "group": "OH₂", "length_ang": 1.946, "bond_order": 0.38, "charge": -0.72, "hydrogen_bonds_accepted": 0, "angle_from_the_leaving_atom": 89}, {"atoms": "Si2–Si3", "group": "SiH(Si)(Si)", "length_ang": 2.348, "bond_order": 0.94, "charge": -0.0, "angle_from_the_leaving_atom": 110}, {"atoms": "Si2–O12", "group": "O(O)(Si)", "length_ang": 1.738, "bond_order": 0.61, "charge": -0.56, "hydrogen_bonds_accepted": 0, "angle_from_the_leaving_atom": 69}, {"atoms": "Si2–O13", "group": "O(C)(O)", "length_ang": 2.87, "bond_order": 0.06, "charge": -0.34, "hydrogen_bonds_accepted": 0, "angle_from_the_leaving_atom": 100}, {"atoms": "Si2–H21", "group": "H", "length_ang": 1.485, "bond_order": 0.89, "charge": -0.16, "angle_from_the_leaving_atom": 135}], "other_changing_bonds": [{"atoms": "Si10–O12", "length_ang": 2.439, "bond_order": 0.18}, {"atoms": "O12–O13", "length_ang": 1.664, "bond_order": 0.69}]}, {"point": "the products' complex", "molecules": "Si₁₀H₁₆O₂ + C₂H₄O₂ + 3 H₂O", "free_energy_at_25_C_kJ_per_mol": {"ωB97M-V": -490.7, "PBE0-D3(BJ)": -468.6, "r²SCAN-D4": -477.2, "LC-ωPBE-D3(BJ)": -482.3, "ωB97M-V in C-PCM": -482.7}, "energy_without_thermal_terms_by_ωB97M-V_kJ_per_mol": -556.0, "centre": "Si2", "centre's_charge": 1.23, "centre's_neighbours": [{"atoms": "Si2–Si10", "group": "SiH(O)(Si)(Si), which leaves", "length_ang": 3.205, "bond_order": 0, "charge": 0.68}, {"atoms": "Si2–O1", "group": "OH", "length_ang": 1.648, "bond_order": 0.78, "charge": -0.89, "hydrogen_bonds_accepted": 1}, {"atoms": "Si2–Si3", "group": "SiH(Si)(Si)", "length_ang": 2.348, "bond_order": 0.91, "charge": -0.05}, {"atoms": "Si2–O12", "group": "O(Si)", "length_ang": 1.649, "bond_order": 0.72, "charge": -0.99, "hydrogen_bonds_accepted": 1}, {"atoms": "Si2–H21", "group": "H", "length_ang": 1.481, "bond_order": 0.89, "charge": -0.17}], "imaginary_modes_counted_as_real_per_cm": ["7i"]}], "barrier": {"at_25_C_kJ_per_mol": {"ωB97M-V": 78.5, "PBE0-D3(BJ)": 73.7, "r²SCAN-D4": 59.8, "LC-ωPBE-D3(BJ)": 99.5, "ωB97M-V in C-PCM": 89.1}, "range_over_the_methods_kJ_per_mol": 39.7, "that_range_as_percent_of_ωB97M-V's_barrier": 51, "by_ωB97M-V_it_runs": "from the separate reactants to saddle 2", "its_parts_by_ωB97M-V_kJ_per_mol": {"energy_in_a_vacuum": 22.0, "the_continuum": -2.4, "zero_point_energy": 3.4, "thermal_enthalpy": 2.3, "minus_T_times_entropy": 53.2}, "the_same_rise_by_the_structures'_B3LYP-D4_kJ_per_mol": 66.8}, "rates": [{"celsius": 25, "barrier_by_ωB97M-V_kJ_per_mol": 78.5, "log10_of_the_rate_per_second_with_1_mol_per_L_of_etchant": {"ωB97M-V": -1.0, "PBE0-D3(BJ)": -0.1, "r²SCAN-D4": 2.3, "LC-ωPBE-D3(BJ)": -4.6, "ωB97M-V in C-PCM": -2.8}, "log10_of_the_dilute_rate_constant_from_the_separate_reactants_by_ωB97M-V_L_per_mol_s": -1.0}, {"celsius": 80, "barrier_by_ωB97M-V_kJ_per_mol": 89.0, "log10_of_the_rate_per_second_with_1_mol_per_L_of_etchant": {"ωB97M-V": -0.3, "PBE0-D3(BJ)": 0.3, "r²SCAN-D4": 2.3, "LC-ωPBE-D3(BJ)": -3.4, "ωB97M-V in C-PCM": -2.0}}], "another_path": {"mechanism": "oxidation in several steps", "points": ["the reactants' complex", {"point": "saddle 3", "what": "Between the two ends of its descents, Si2–O12 forms and H44 moves from O12 to O19.", "unstable_mode_per_cm": "176i", "that_mode_mostly_changes": ["O12–H44", "O19–H44", "Si2–O12"], "free_energy_at_25_C_kJ_per_mol": {"ωB97M-V": 65.7, "PBE0-D3(BJ)": 69.2, "r²SCAN-D4": 58.1, "LC-ωPBE-D3(BJ)": 71.5, "ωB97M-V in C-PCM": 75.4}, "energy_without_thermal_terms_by_ωB97M-V_kJ_per_mol": 3.6, "centre": "Si2", "centre's_charge": 0.76, "centre's_neighbours": [{"atoms": "Si2–Si10", "group": "SiH(Si)(Si), which leaves", "length_ang": 2.347, "bond_order": 0.94, "charge": 0.01}, {"atoms": "Si2–O1", "group": "OH", "length_ang": 1.701, "bond_order": 0.7, "charge": -0.85, "hydrogen_bonds_accepted": 1, "angle_from_the_leaving_atom": 120}, {"atoms": "Si2–Si3", "group": "SiH(Si)(Si)", "length_ang": 2.355, "bond_order": 0.93, "charge": -0.0, "angle_from_the_leaving_atom": 111}, {"atoms": "Si2–O12", "group": "O(O)", "length_ang": 2.269, "bond_order": 0.19, "charge": -0.48, "hydrogen_bonds_accepted": 1, "angle_from_the_leaving_atom": 87}, {"atoms": "Si2–H21", "group": "H", "length_ang": 1.522, "bond_order": 0.83, "charge": -0.22, "angle_from_the_leaving_atom": 99}], "other_changing_bonds": [{"atoms": "O12–H44", "length_ang": 1.337, "bond_order": 0.32}, {"atoms": "O19–H44", "length_ang": 1.113, "bond_order": 0.53}]}, {"point": "intermediate 2", "what": "an adduct", "molecules": "Si₁₀C₂H₁₉O₄⁻ + H₃O⁺ + 2 H₂O", "free_energy_at_25_C_kJ_per_mol": {"ωB97M-V": 63.9, "PBE0-D3(BJ)": 65.8, "r²SCAN-D4": 52.7, "LC-ωPBE-D3(BJ)": 71.8, "ωB97M-V in C-PCM": 77.6}, "energy_without_thermal_terms_by_ωB97M-V_kJ_per_mol": -2.5, "centre": "Si2", "centre's_charge": 0.81, "centre's_neighbours": [{"atoms": "Si2–Si10", "group": "SiH(Si)(Si), which leaves", "length_ang": 2.357, "bond_order": 0.91, "charge": -0.01}, {"atoms": "Si2–O1", "group": "OH", "length_ang": 1.716, "bond_order": 0.67, "charge": -0.86, "hydrogen_bonds_accepted": 1, "angle_from_the_leaving_atom": 121}, {"atoms": "Si2–Si3", "group": "SiH(Si)(Si)", "length_ang": 2.375, "bond_order": 0.88, "charge": -0.02, "angle_from_the_leaving_atom": 110}, {"atoms": "Si2–O12", "group": "O(O)", "length_ang": 1.955, "bond_order": 0.35, "charge": -0.5, "hydrogen_bonds_accepted": 1, "angle_from_the_leaving_atom": 92}, {"atoms": "Si2–H21", "group": "H", "length_ang": 1.542, "bond_order": 0.78, "charge": -0.26, "angle_from_the_leaving_atom": 96}]}, {"point": "saddle 4", "what": "Between the two ends of its descents, Si10–O12 forms, Si2–Si10 breaks, O12–O13 breaks and H36 moves from O18 to O13.", "unstable_mode_per_cm": "467i", "that_mode_mostly_changes": ["O12–O13", "Si10–O12"], "free_energy_at_25_C_kJ_per_mol": {"ωB97M-V": 93.8, "PBE0-D3(BJ)": 79.3, "r²SCAN-D4": 48.1, "LC-ωPBE-D3(BJ)": 114.5, "ωB97M-V in C-PCM": 109.3}, "energy_without_thermal_terms_by_ωB97M-V_kJ_per_mol": 35.0, "centre": "Si2", "centre's_charge": 0.96, "centre's_neighbours": [{"atoms": "Si2–Si10", "group": "SiH(Si)(Si), which leaves", "length_ang": 2.449, "bond_order": 0.73, "charge": -0.01}, {"atoms": "Si2–O1", "group": "OH", "length_ang": 1.711, "bond_order": 0.66, "charge": -0.86, "hydrogen_bonds_accepted": 1, "angle_from_the_leaving_atom": 124}, {"atoms": "Si2–Si3", "group": "SiH(Si)(Si)", "length_ang": 2.467, "bond_order": 0.76, "charge": -0.12, "angle_from_the_leaving_atom": 96}, {"atoms": "Si2–O12", "group": "O(O)", "length_ang": 1.789, "bond_order": 0.49, "charge": -0.53, "hydrogen_bonds_accepted": 1, "angle_from_the_leaving_atom": 73}, {"atoms": "Si2–H21", "group": "H", "length_ang": 1.494, "bond_order": 0.86, "charge": -0.19, "angle_from_the_leaving_atom": 119}], "other_changing_bonds": [{"atoms": "Si10–O12", "length_ang": 2.571, "bond_order": 0.14}, {"atoms": "O12–O13", "length_ang": 1.622, "bond_order": 0.77}]}, "the products' complex"], "barrier_at_25_C_kJ_per_mol": {"ωB97M-V": 93.8, "PBE0-D3(BJ)": 79.3, "r²SCAN-D4": 58.1, "LC-ωPBE-D3(BJ)": 114.5, "ωB97M-V in C-PCM": 109.3}}, "net_reaction": {"about": "That bond's reaction with the neutral reagent, between separate molecules in the continuum with no explicit water, each at 1 mol/L but for water, which is pure. The path's own products may differ from these, as by taking up water. Against eight measured equilibria, ωB97M-V's net reactions are 28 kJ/mol (109%) too favourable for the four in which HF replaces a borate's OH, and 6 (47%) off on average for the rest.", "smiles": "CC(=O)OO + O[SiH]1[SiH]2[SiH2][SiH]3[SiH2][SiH]([SiH2]2)[SiH2][SiH]1[SiH2]3 >> CC(=O)O + O[SiH]1O[SiH]2[SiH2][SiH]3[SiH2][SiH]([SiH2]2)[SiH2][SiH]1[SiH2]3", "free_energy_at_25_C_kJ_per_mol": {"ωB97M-V": -502.6, "PBE0-D3(BJ)": -473.2, "r²SCAN-D4": -481.6, "LC-ωPBE-D3(BJ)": -491.8, "CCSD(T)": -504.8, "ωB97M-V in C-PCM": -502.8}, "energy_without_thermal_terms_by_ωB97M-V_kJ_per_mol": -510.3}, "other_saddles_or_held_points": {"about": "These are the structures' own B3LYP-D4 energies, with no thermal terms, above the reactants' complex. None is on the paths above.", "list": [{"between": ["intermediate 2", "a side reaction's product"], "is_a_saddle": true, "energy_kJ_per_mol": 53.0, "changing_bonds_ang": ["O–H 1.55", "O–H 1.02", "O–H 1.25", "O–H 1.18"]}]}, "starts_in_the_search": 8005, "series": ["A bond on an edge of a ten-atom cage cut from silicon and capped with H, as on a (100) face, in which what changes is the centre's groups", "SiH(OH)–Si on an edge of a ten-atom cage cut from silicon and capped with H, as on a (100) face with each etchant"], "structures_ang": {"the separate cluster": ["O -1.976 -3.058 0.695", "Si -0.884 -2.355 -0.363", "Si 1.015 -1.841 0.912", "Si 2.613 -0.806 -0.463", "Si 1.733 1.164 -1.385", "Si 1.101 2.618 0.346", "Si -0.516 1.591 1.704", "Si 0.389 -0.368 2.629", "Si -2.395 1.059 0.401", "Si -1.772 -0.402 -1.326", "Si -0.151 0.630 -2.676", "H -2.850 -3.300 0.350", "H -0.534 -3.320 -1.445", "H 1.585 -3.091 1.494", "H 3.022 -1.736 -1.552", "H 3.824 -0.490 0.345", "H 2.763 1.818 -2.243", "H 0.550 3.876 -0.231", "H 2.293 2.974 1.164", "H -0.912 2.523 2.800", "H 1.577 -0.027 3.460", "H -0.615 -1.022 3.514", "H -2.979 2.306 -0.166", "H -3.434 0.418 1.254", "H -2.968 -0.747 -2.151", "H -0.719 1.867 -3.280", "H 0.240 -0.282 -3.787"], "the reactants' complex": ["O -1.974 -1.839 -0.060", "Si -0.471 -2.257 -0.638", "Si 0.286 -0.830 -2.347", "Si 2.406 -1.559 -3.050", "Si 3.934 -1.470 -1.271", "Si 4.057 0.716 -0.425", "Si 1.931 1.422 0.280", "Si 0.500 1.377 -1.580", "Si 1.156 -0.020 1.962", "Si 1.058 -2.218 1.147", "Si 3.186 -2.901 0.431", "O -3.863 0.751 2.503", "O -2.801 1.603 2.941", "C -2.314 2.394 1.960", "C -1.278 3.330 2.503", "O -2.695 2.350 0.808", "O -3.416 0.179 -0.847", "O -3.029 1.084 -3.437", "O -2.739 -1.602 2.529", "H -2.488 -1.051 -0.430", "H -0.549 -3.643 -1.184", "H -0.651 -0.878 -3.509", "H 2.323 -2.954 -3.566", "H 2.878 -0.690 -4.165", "H 5.280 -1.906 -1.744", "H 4.567 1.638 -1.479", "H 5.015 0.754 0.715", "H 2.020 2.813 0.811", "H 1.087 2.215 -2.664", "H -0.824 1.950 -1.232", "H -0.196 0.401 2.413", "H 2.071 0.059 3.135", "H 0.578 -3.126 2.231", "H 4.136 -2.867 1.578", "H 3.129 -4.302 -0.072", "H -3.414 -0.161 2.528", "H -1.712 4.342 2.519", "H -0.962 3.052 3.516", "H -0.418 3.335 1.819", "H -3.219 0.926 -0.244", "H -3.251 0.519 -1.758", "H -2.558 1.932 -3.434", "H -2.424 0.477 -3.894", "H -1.950 -1.599 3.093", "H -2.404 -1.745 1.608"], "saddle 1": ["O 0.687 2.597 0.138", "Si 0.572 0.933 0.514", "Si -1.103 -0.159 1.796", "Si -2.367 -1.715 0.580", "Si -0.915 -3.237 -0.467", "Si 0.228 -4.394 1.229", "Si 1.508 -2.893 2.504", "Si 0.043 -1.335 3.474", "Si 3.059 -1.845 1.085", "Si 1.922 -0.655 -0.589", "Si 0.713 -2.234 -1.831", "O -0.801 0.835 -0.868", "O -0.314 1.317 -2.155", "C -1.071 0.917 -3.190", "C -0.461 1.355 -4.490", "O -2.096 0.274 -3.070", "O -1.300 4.191 -0.302", "O 2.530 3.995 1.625", "O -2.860 2.384 -0.631", "H 1.351 3.072 0.694", "H 1.513 1.080 1.729", "H -2.024 0.818 2.457", "H -3.255 -2.509 1.482", "H -3.251 -1.052 -0.417", "H -1.705 -4.222 -1.265", "H -0.744 -5.102 2.112", "H 1.116 -5.430 0.628", "H 2.224 -3.647 3.577", "H -0.913 -2.074 4.350", "H 0.803 -0.398 4.350", "H 3.941 -2.897 0.502", "H 3.933 -0.939 1.884", "H 2.947 -0.018 -1.473", "H 0.090 -1.640 -3.044", "H 1.616 -3.322 -2.310", "H -1.460 4.709 0.505", "H 0.006 0.471 -4.954", "H 0.302 2.131 -4.349", "H -1.258 1.714 -5.156", "H -0.480 3.612 -0.119", "H -2.191 3.327 -0.438", "H -3.390 2.198 0.163", "H 2.110 4.717 2.119", "H -2.146 1.659 -0.695", "H 2.892 3.411 2.311"], "intermediate 1": ["O 2.427 -1.468 0.677", "Si 0.995 0.241 -0.176", "Si 0.402 -1.265 -1.873", "Si -1.825 -0.754 -2.418", "Si -3.168 -0.936 -0.499", "Si -3.062 -3.166 0.233", "Si -0.850 -3.721 0.797", "Si 0.471 -3.487 -1.128", "Si -0.172 -2.299 2.536", "Si -0.226 -0.069 1.812", "Si -2.457 0.435 1.273", "O -0.016 1.652 -0.600", "O 0.408 2.169 -1.885", "C -0.478 3.059 -2.387", "C -0.030 3.530 -3.738", "O -1.485 3.399 -1.805", "O 3.338 -0.103 2.801", "O 0.656 3.645 1.264", "O 2.912 2.587 2.475", "H 3.146 -1.670 0.058", "H 2.317 0.896 -0.224", "H 1.276 -1.097 -3.071", "H -1.936 0.603 -3.016", "H -2.330 -1.728 -3.427", "H -4.580 -0.603 -0.848", "H -3.550 -4.074 -0.843", "H -3.946 -3.353 1.419", "H -0.804 -5.137 1.267", "H 1.866 -3.941 -0.886", "H -0.102 -4.363 -2.191", "H 1.157 -2.685 3.075", "H -1.159 -2.437 3.647", "H 0.259 0.844 2.884", "H -2.627 1.874 0.942", "H -3.327 0.140 2.448", "H 4.279 -0.187 3.015", "H -0.055 4.630 -3.752", "H -0.754 3.160 -4.481", "H 0.974 3.169 -3.993", "H 2.865 -1.021 1.452", "H 3.187 0.866 2.661", "H 0.332 3.024 0.577", "H -0.072 3.708 1.900", "H 2.096 2.933 2.035", "H 3.646 2.999 1.994"], "saddle 2": ["O 1.918 -0.862 0.901", "Si 0.826 0.288 -0.227", "Si 0.114 -1.423 -1.670", "Si -2.051 -0.904 -2.411", "Si -3.547 -0.796 -0.605", "Si -3.518 -2.849 0.537", "Si -1.356 -3.276 1.349", "Si 0.055 -3.464 -0.516", "Si -0.735 -1.523 2.784", "Si -0.758 0.530 1.629", "Si -2.966 0.872 0.941", "O -0.269 1.609 -0.503", "O -0.063 2.404 -1.949", "C 0.608 3.523 -1.802", "C 0.806 4.247 -3.113", "O 1.050 3.952 -0.739", "O 2.836 0.776 2.700", "O 2.149 3.232 1.731", "O 3.855 -2.053 -0.419", "H 2.676 -1.312 0.410", "H 2.066 0.992 -0.639", "H 1.027 -1.548 -2.845", "H -2.056 0.382 -3.159", "H -2.527 -1.963 -3.348", "H -4.925 -0.545 -1.122", "H -3.934 -3.951 -0.376", "H -4.491 -2.806 1.666", "H -1.361 -4.563 2.107", "H 1.426 -3.872 -0.103", "H -0.479 -4.538 -1.401", "H 0.581 -1.796 3.420", "H -1.750 -1.461 3.878", "H -0.325 1.614 2.553", "H -3.149 2.228 0.358", "H -3.901 0.754 2.099", "H 2.592 1.678 2.364", "H 0.553 5.308 -2.972", "H 0.204 3.817 -3.924", "H 1.874 4.180 -3.376", "H 2.328 -0.311 1.646", "H 2.373 0.684 3.548", "H 2.908 3.834 1.705", "H 1.704 3.355 0.863", "H 4.106 -1.543 -1.207", "H 3.528 -2.899 -0.766"], "the products' complex": ["O 0.063 2.511 1.355", "Si 1.198 1.317 1.342", "Si 2.707 1.611 -0.434", "Si 1.637 1.728 -2.519", "Si 0.777 -0.357 -3.160", "Si 2.549 -1.893 -3.275", "Si 3.543 -2.126 -1.161", "Si 4.369 -0.048 -0.448", "Si 1.944 -2.964 0.337", "Si 0.066 -1.558 0.490", "Si -0.832 -1.142 -1.644", "O 0.466 -0.160 1.299", "O -3.144 0.890 1.069", "C -3.715 -0.191 1.194", "C -4.693 -0.742 0.199", "O -3.491 -0.981 2.227", "O -1.472 2.599 3.672", "O -1.486 -0.145 3.680", "O -1.817 2.667 -0.509", "H -0.960 2.674 2.833", "H 1.877 1.426 2.654", "H 3.368 2.924 -0.171", "H 0.548 2.742 -2.471", "H 2.627 2.171 -3.540", "H 0.145 -0.224 -4.506", "H 3.560 -1.417 -4.260", "H 2.044 -3.216 -3.739", "H 4.681 -3.088 -1.247", "H 5.457 0.376 -1.372", "H 4.955 -0.177 0.915", "H 2.543 -3.151 1.688", "H 1.474 -4.291 -0.153", "H -0.968 -2.228 1.321", "H -1.341 -2.454 -2.137", "H -1.979 -0.199 -1.566", "H -2.348 2.956 3.463", "H -4.984 0.030 -0.523", "H -5.577 -1.146 0.714", "H -4.210 -1.577 -0.334", "H -0.580 2.595 0.591", "H -2.740 -0.613 2.811", "H -1.534 0.843 3.751", "H -0.734 -0.298 3.083", "H -1.583 2.346 -1.393", "H -2.408 1.980 -0.127"], "saddle 3": ["O -2.799 0.264 0.943", "Si -1.806 -0.510 -0.200", "Si -0.323 -2.262 0.329", "Si 1.940 -1.646 0.382", "Si 2.503 -0.555 -1.620", "Si 2.225 -2.104 -3.365", "Si -0.021 -2.783 -3.477", "Si -0.577 -3.798 -1.433", "Si -1.359 -0.895 -3.882", "Si -1.106 0.642 -2.122", "Si 1.144 1.291 -2.123", "O -0.221 0.656 0.928", "O -0.557 2.055 0.998", "C 0.462 2.847 1.351", "C 0.057 4.291 1.315", "O 1.570 2.435 1.652", "O 1.844 1.357 4.243", "O -2.583 0.736 3.624", "O -0.139 -0.050 3.271", "H -3.734 0.046 0.802", "H -2.904 -1.355 -0.831", "H -0.709 -2.934 1.605", "H 2.778 -2.880 0.457", "H 2.285 -0.819 1.567", "H 3.935 -0.133 -1.577", "H 2.630 -1.489 -4.661", "H 3.097 -3.292 -3.141", "H -0.185 -3.770 -4.586", "H 0.317 -4.974 -1.229", "H -1.976 -4.308 -1.480", "H -0.942 -0.291 -5.180", "H -2.783 -1.310 -4.024", "H -1.981 1.823 -2.395", "H 1.414 2.432 -1.212", "H 1.516 1.747 -3.495", "H 1.941 1.887 3.425", "H -1.017 4.416 1.134", "H 0.342 4.761 2.268", "H 0.626 4.781 0.509", "H 1.630 1.999 4.938", "H -2.732 0.576 2.658", "H -1.049 0.237 3.602", "H -3.183 0.126 4.082", "H -0.142 0.268 2.205", "H 0.574 0.483 3.746"], "intermediate 2": ["O -2.847 0.450 0.883", "Si -1.713 -0.324 -0.146", "Si -0.331 -2.189 0.356", "Si 1.958 -1.682 0.395", "Si 2.550 -0.653 -1.633", "Si 2.191 -2.224 -3.343", "Si -0.083 -2.804 -3.437", "Si -0.684 -3.741 -1.370", "Si -1.338 -0.867 -3.873", "Si -1.007 0.695 -2.152", "Si 1.272 1.243 -2.169", "O -0.351 0.618 0.894", "O -0.579 2.057 0.927", "C 0.493 2.759 1.310", "C 0.216 4.232 1.254", "O 1.548 2.254 1.653", "O 1.492 1.575 4.397", "O -2.700 0.904 3.540", "O -0.317 0.041 3.396", "H -3.754 0.194 0.661", "H -2.808 -1.194 -0.794", "H -0.724 -2.836 1.646", "H 2.780 -2.923 0.510", "H 2.317 -0.821 1.554", "H 4.000 -0.294 -1.613", "H 2.620 -1.655 -4.654", "H 3.011 -3.445 -3.099", "H -0.292 -3.805 -4.525", "H 0.138 -4.966 -1.150", "H -2.111 -4.172 -1.405", "H -0.909 -0.315 -5.191", "H -2.779 -1.226 -3.999", "H -1.809 1.915 -2.478", "H 1.585 2.370 -1.250", "H 1.690 1.683 -3.533", "H 2.254 1.098 4.762", "H 0.524 4.685 2.208", "H 0.840 4.661 0.454", "H -0.840 4.450 1.051", "H 1.798 1.941 3.543", "H -2.831 0.753 2.565", "H -1.265 0.378 3.623", "H -3.339 0.326 3.984", "H -0.249 0.230 2.388", "H 0.383 0.623 3.862"], "saddle 4": ["O 1.327 1.109 -1.809", "Si -0.156 1.088 -0.956", "Si -1.185 -0.498 -2.541", "Si -3.483 -0.893 -2.302", "Si -3.821 -1.973 -0.254", "Si -2.693 -4.031 -0.231", "Si -0.414 -3.716 -0.695", "Si -0.173 -2.605 -2.742", "Si 0.520 -2.309 0.929", "Si -0.574 -0.231 1.064", "Si -2.885 -0.561 1.362", "O 0.572 1.977 0.415", "O 1.222 3.404 0.000", "C 1.002 4.322 0.928", "C 1.549 5.667 0.509", "O 0.422 4.124 1.985", "O 2.587 -0.342 3.522", "O 2.831 1.264 1.520", "O 3.572 0.143 -0.621", "H 1.310 0.747 -2.707", "H -1.097 2.192 -1.312", "H -1.027 0.150 -3.890", "H -4.020 -1.716 -3.425", "H -4.245 0.390 -2.297", "H -5.271 -2.186 0.031", "H -2.857 -4.682 1.100", "H -3.293 -4.942 -1.247", "H 0.284 -5.036 -0.692", "H -0.758 -3.422 -3.845", "H 1.283 -2.459 -3.035", "H 0.452 -2.958 2.270", "H 1.963 -2.099 0.619", "H -0.136 0.323 2.381", "H -3.584 0.756 1.339", "H -3.080 -1.136 2.725", "H 1.907 1.525 1.194", "H 2.075 6.116 1.363", "H 0.693 6.311 0.252", "H 2.219 5.595 -0.357", "H 3.080 -0.041 4.303", "H 1.657 -0.368 3.806", "H 3.231 0.748 0.712", "H 2.733 0.630 2.316", "H 3.490 -0.822 -0.563", "H 2.771 0.444 -1.125"]}, "run_times": ["search by a learned potential (OrbMol-v2) plus a model of solvation (45 atoms): 1,499 s on 32 vCPUs (AMD EPYC).", "convergence of saddles, with the descents to their ends, by B3LYP-D4 in C-PCM water, in PySCF, 5 runs (45 atoms): 2,634 to 6,390 s each on 32 vCPUs (AMD EPYC, Intel Xeon).", "relaxation of the lowest candidates by B3LYP-D4 in C-PCM water, in PySCF, 4 runs (45 atoms): 1,919 to 2,334 s each on 32 vCPUs (AMD EPYC, Intel Xeon).", "vibrations by B3LYP-D4 in C-PCM water, in PySCF, 26 runs (27 to 45 atoms): 805 to 3,337 s each on 32 vCPUs (AMD EPYC, Intel Xeon).", "search by a learned potential (OrbMol-v2) plus a model of solvation, 3 runs (18 to 28 atoms): 56 to 634 s each on 16 vCPUs (AMD EPYC).", "relaxation of the lowest candidates by B3LYP-D4 in C-PCM water, in PySCF, 2 runs (27 to 28 atoms): 231 to 322 s each on 16 vCPUs (AMD EPYC).", "relaxation of the lowest candidates by B3LYP-D4 in C-PCM water, in PySCF, 3 runs (8 to 18 atoms): 30 to 246 s each on 4 vCPUs (AMD EPYC).", "vibrations by B3LYP-D4 in C-PCM water, in PySCF (18 atoms): 214 s on 16 vCPUs (AMD EPYC).", "search by a learned potential (OrbMol-v2) plus a model of solvation, 2 runs (8 to 9 atoms): 22 to 279 s each on 4 vCPUs (AMD EPYC).", "vibrations by B3LYP-D4 in C-PCM water, in PySCF, 2 runs (8 to 9 atoms): 50 to 58 s each on 4 vCPUs (AMD EPYC).", "def2-TZVPD single points in PySCF, in four functionals in SMD water, and in ωB97M-V also in C-PCM and a vacuum, 8 runs (45 atoms): 1,489 to 2,656 s each on 16 vCPUs (AMD EPYC, Intel Xeon).", "def2-TZVPD single points in PySCF, in four functionals in SMD water, and in ωB97M-V also in C-PCM and a vacuum, 2 runs (27 to 28 atoms): 626 to 688 s each on 8 vCPUs (AMD EPYC).", "def2-TZVPD single points in PySCF, in four functionals in SMD water, and in ωB97M-V also in C-PCM and a vacuum, 3 runs (8 to 18 atoms): 44 to 325 s each on 4 vCPUs (AMD EPYC)."]}